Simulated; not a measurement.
{"formula": "Y6SbTe3S2", "space_group": "C2/m", "property": "electric field gradients and quadrupole couplings", "method": {"name": "r²SCAN+rVV10", "program": "dft", "known_error": "In our tests on 74 crystals, 83 quadrupole couplings of various elements lay typically 10% from the measured ones, and within 25% four times in five, though small ones can be far off."}, "notes": ["The gradients are for atoms at rest. Vzz is the tensor's principal value of largest size. A coupling is the size of eQVzz/h, for the isotope's tabulated quadrupole moment Q (Stone, IAEA, INDC(NDS)-0833, 2021). A site's number counts its element's sites in the structure's order.", "Spin–orbit coupling is left out, which can move the gradients at and beside Sb and Te. In our tests it moved some heavy elements' by next to nothing, and Bi's in Bi₂Se₃ by over half."], "caution": "Some of these results are doubtful; see the notes after them.", "values": {"sites": {"Y1": {"Vzz_1e21_V_per_m2": -2.77, "asymmetry": 0.25}, "Y2": {"Vzz_1e21_V_per_m2": -2.77, "asymmetry": 0.16}, "Sb": {"Vzz_1e21_V_per_m2": -0.64, "asymmetry": 0.41, "Vzz_axis": "at 45° to its shortest bond (to Y)", "isotope": "121Sb", "quadrupole_coupling_size_MHz": 8.38, "highest_NQR_line_MHz": 2.44}, "Te1": {"Vzz_1e21_V_per_m2": -6.88, "asymmetry": 0.31}, "Te2": {"Vzz_1e21_V_per_m2": 4.51, "asymmetry": 0.99}, "S": {"Vzz_1e21_V_per_m2": 0.15, "asymmetry": 0.54, "isotope": "33S", "quadrupole_coupling_size_MHz": 0.257, "highest_NQR_line_MHz": 0.135}}}, "structure": {"cell": {"a": 7.221, "b": 12.477, "c": 7.407, "beta": 109.02}, "sites": [["Y", "4i", 0.284, 0, 0.7888], ["Y", "8j", 0.2503, 0.3235, 0.7838], ["Sb", "2a", 0, 0, 0], ["Te", "2d", 0, 0.5, 0.5], ["Te", "4h", 0, 0.1602, 0.5], ["S", "4g", 0, 0.3319, 0]], "relaxed_in": "r²SCAN+rVV10", "starting_structure": "a calculated one from the Alexandria database"}, "ground_state": {"method": "r²SCAN+rVV10", "program": "dft", "energy_above_hull_meV_per_atom": 53, "magnetic_order": "none"}, "notes_on_the_results": {"notes": ["At Sb, a coarser mesh of k-points changes the gradient by 22%.", "By Löwdin's projections, Sb's p orbital along the axis of Vzz holds 1.34 electrons, and the two across it 1.32 each on average. These counts move charge from anions to cations, so they compare only between sites with like neighbours, and to about 0.03 electron. In our tests an imbalance of under 0.2 electron followed the gradient poorly.", "At Y1, Y2, Te1, Te2 and S, a coarser mesh of k-points may change the gradient by up to a quarter, or by 0.04 × 10²¹ V/m² where it is small.", "Where the asymmetry is near 1, Vzz's sign and axis say little."]}, "run_times": {"this_property": ["r²SCAN+rVV10 single point with electric field gradients, 2 runs (12 atoms): 18 s (288 k-points) and 26 s (600 k-points) on 16 vCPUs (AMD EPYC).", "r²SCAN+rVV10 single point (12 atoms, 288 k-points): 31 s on 16 vCPUs (AMD EPYC).", "Together these used 20 vCPU-minutes."]}}